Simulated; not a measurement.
{"formula": "Tl3Y2ScTe6", "space_group": "C2/m", "property": "electric field gradients and quadrupole couplings", "method": {"name": "r²SCAN+rVV10", "program": "dft", "known_error": "In our tests on 74 crystals, 83 quadrupole couplings of various elements lay typically 10% from the measured ones, and within 25% four times in five, though small ones can be far off."}, "notes": ["The gradients are for atoms at rest. Vzz is the tensor's principal value of largest size. A coupling is the size of eQVzz/h, for the isotope's tabulated quadrupole moment Q (Stone, IAEA, INDC(NDS)-0833, 2021). A site's number counts its element's sites in the structure's order.", "Spin–orbit coupling is left out, which can move the gradients at and beside Tl and Te. In our tests it moved some heavy elements' by next to nothing, and Bi's in Bi₂Se₃ by over half.", "We haven't compared a gradient at Tl1 and Tl2 with measurement, so the known error doesn't cover it.", "The remaining notes are on the crystal's structure and ground state.", "Without spin–orbit coupling, a narrow gap in r²SCAN+rVV10 of a compound of Sb, Te, Hg or Tl can be too wide as well as too narrow.", "With spin–orbit coupling a gap in r²SCAN+rVV10 is usually too narrow, so it needn't be nearer the real one than the gap without."], "structure": {"cell": {"a": 7.544, "b": 13.057, "c": 8.451, "beta": 107.3}, "sites": [["Tl", "2a", 0, 0, 0], ["Tl", "4g", 0, 0.3286, 0], ["Y", "4h", 0, 0.166, 0.5], ["Sc", "2d", 0, 0.5, 0.5], ["Te", "4i", 0.2499, 0, 0.7148], ["Te", "8j", 0.2309, 0.3392, 0.7106]], "relaxed_in": "r²SCAN+rVV10", "starting_structure": "a calculated one from the Alexandria database"}, "values": {"sites": {"Tl1": {"Vzz_1e21_V_per_m2": -4.99, "asymmetry": 0.69}, "Tl2": {"Vzz_1e21_V_per_m2": -4.19, "asymmetry": 0.13}, "Y": {"Vzz_1e21_V_per_m2": -0.23, "asymmetry": 0.8}, "Sc": {"Vzz_1e21_V_per_m2": -0.56, "asymmetry": 0.66, "Vzz_axis": "at 50° to its shortest bond (to Te)", "isotope": "45Sc", "quadrupole_coupling_size_MHz": 3.0, "highest_NQR_line_MHz": 0.613}, "Te1": {"Vzz_1e21_V_per_m2": 4.38, "asymmetry": 0.51}, "Te2": {"Vzz_1e21_V_per_m2": 4.09, "asymmetry": 0.45}}}, "ground_state": {"method": "r²SCAN+rVV10", "program": "dft", "energy_above_hull_meV_per_atom": 5, "magnetic_order": "none"}, "run_times": {"this_property": ["r²SCAN+rVV10 single point with electric field gradients (12 atoms, 100 k-points): 24 s on 16 vCPUs (Intel Xeon)."]}}